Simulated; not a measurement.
{"formula": "LaAs", "space_group": "Pm-3m", "property": "band gap", "method": {"name": "HSE06, without phonons or spin–orbit coupling", "program": "dft", "known_error": "In our tests HSE06 closed several narrow gaps, of up to 0.3 eV, and an optical one of 0.75 eV. A zero can also be false where the real crystal has a lower symmetry."}, "notes": ["The remaining notes are on the crystal's structure and ground state.", "A real form can lie above another if it is made at high pressure or temperature. DFT can also misrank two forms, as r²SCAN puts rutile above anatase, and hcp Co above bcc."], "values": {"band_gap_eV": 0.0}, "structure": {"cell": {"a": 3.726}, "sites": [["La", "1a", 0, 0, 0], ["As", "1b", 0.5, 0.5, 0.5]], "relaxed_in": "r²SCAN+rVV10", "starting_structure": "a calculated one from the Materials Project"}, "ground_state": {"method": "r²SCAN+rVV10", "program": "dft", "energy_above_hull_meV_per_atom": 382, "band_gap_eV": 0.0, "magnetic_order": "none"}, "notes_on_the_results": {"notes": ["The valence and conduction bands overlap, by at least 0.64 eV.", "The remaining notes are on the crystal's structure and ground state.", "The crystal's relaxation began in space group P4/mmm with 2 atoms in the primitive cell, and ended within 0.03 Å of the higher symmetry of space group Pm-3m.", "The crystal lies 382 meV per atom above another structure of this formula, a measured one (COD 1527913) in space group Fm-3m."]}, "run_times": {"this_property": ["HSE06 single point with band energies (2 atoms, 250 k-points, bands at 10 k-points): 9 s on 16 vCPUs (AMD EPYC)."]}}